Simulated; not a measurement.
{"formula": "CrU2N3", "space_group": "Immm", "property": "altermagnetism and spin splitting", "method": {"name": "r²SCAN", "program": "dft", "known_error": "Its classing of a given order agreed with a second analysis for all 137 antiferromagnets in our tests, so it is as sure as the calculated order and structure."}, "notes": ["The values leave out spin–orbit coupling.", "The remaining notes are on the crystal's structure and ground state.", "A partly filled 5f shell has several states in r²SCAN, and a calculation can end in one that is up to 0.1 eV per atom above the lowest, with another gap and another ranking of the magnetic orders. In our tests, r²SCAN's volumes for metals with moments on uranium ran from 4% too small to 7% too large. In our tests against measurement, r²SCAN bound U₂N₃ too strongly, by 0.12 to 0.15 eV per atom, though it had UN's formation energy right.", "The moments on uranium are the spins alone, without the orbital moment, which opposes the spin and is usually as large or larger. The real moments on uranium, and their order, may be quite different, and in many such metals they vanish.", "DFT can miss strong correlation in the 5f bands of uranium, so the real states at the Fermi level may be quite different.", "r²SCAN can give a metal moments that are too large, or that the real one lacks, and can choose the wrong order.", "r²SCAN puts the magnetic metals Cr, Fe and Co too low in energy beside many of their compounds, so this crystal's energy above the hull may be too high."], "caution": "The crystal's structure or ground state is in some doubt; see the notes after the results.", "structure": {"cell": {"a": 3.329, "b": 3.798, "c": 12.313}, "sites": [["Cr", "2a", 0, 0, 0], ["U", "4i", 0, 0, 0.3536], ["N", "2d", 0.5, 0, 0.5], ["N", "4i", 0, 0, 0.168]], "relaxed_in": "r²SCAN", "starting_structure": "a calculated one from the Materials Project"}, "values": {"is_altermagnet": false, "largest_spin_moment_within_a_sphere_μB": 1.91}, "ground_state": {"method": "r²SCAN", "program": "dft", "energy_above_hull_meV_per_atom": 27, "magnetic_order": "antiferromagnetic", "kind_of_order_is_decided_in_this_method": false}, "notes_on_the_results": {"notes": ["In the calculated order, spins are opposed in half of the Cr–U pairs at 3.10 Å and in none of the Cr–Cr pairs at 3.33 Å. The real crystal's pattern can be another.", "It isn't an altermagnet, since a translation takes one spin's atoms to the other's, which makes the two spins' bands the same at every k-point. None of the orders that were searched is one.", "The remaining notes are on the crystal's structure and ground state.", "The magnetic order is undecided, since the lowest states are too close to rank with confidence.", "In its magnetic order, a distortion strains the crystal by up to 0.6% and shifts atoms by up to 0.05 Å, which is averaged out in the structure that is given."]}}